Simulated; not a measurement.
{"formula": "RuIn3", "space_group": "P4_2/mnm", "property": "relaxed structure and ground state", "method": {"name": "r²SCAN+D4", "program": "dft", "in_general": "The crystal is relaxed with density functional theory in a plane-wave PAW code, using r²SCAN+D4, with spin. That is r²SCAN, a meta-GGA functional, with the D4 correction for dispersion forces. DFT starts from a learned potential's guess (PET-MAD or PET-OMat) where that lies near the starting structure, and from the starting structure too where the guess goes far. A few collinear magnetic orders are tried wherever a moment survives, and the relaxation keeps the starting symmetry unless such an order lowers it. All this is at 0 K, for perfectly ordered crystals, without zero-point energy, spin–orbit coupling or a Hubbard U. D4 adds an attraction between pairs of atoms, whose strength goes by their elements, their numbers of neighbours and their estimated charges, and a term for triples. For many elements the pairs' strength can change abruptly with the number of neighbours, which put steps of up to 40 meV per atom in the energies of their measured crystals as we scaled the cells. Such steps turned up with Be, Na, Mg, K, Ca, Cr, Mn, Fe, Co, Ni, Rb, Sr, Tc, Ru, Pd, In, Sn, Cs, Ba, Eu, Re, Os, Tl and Pb, though seldom with some of them. Smaller ones, of up to about 7 meV per atom, also turned up with some of the other elements, most often Mo and W."}, "notes": ["The dispersion term of r²SCAN+D4 can change abruptly with an atom's number of neighbours. As we scaled measured crystals' cells, this put steps of up to 19 meV per atom in the energies of some with Ru, and of up to 8 meV per atom in the energies of some with In. We didn't check this crystal or its elements' references for such a step. One could make its cell and energy wrong."], "structure": {"cell": {"a": 7.006, "c": 7.267}, "sites": [["Ru", "4f", 0.1558, 0.1558, 0], ["In", "4c", 0, 0.5, 0], ["In", "8j", 0.3448, 0.3448, 0.2633]], "relaxed_in": "r²SCAN+D4", "starting_structure": "a calculated one from the Materials Project", "before_relaxation": {"space_group": "P4_2/mnm", "cell": {"a": 7.029, "c": 7.314}, "sites": [["Ru", "4f", 0.1559, 0.1559, 0], ["In", "4c", 0, 0.5, 0], ["In", "8j", 0.3447, 0.3447, 0.2635]]}}, "values": {"volume_Å3_per_atom": 22.29, "density_g_per_cm3": 8.3, "formation_energy_eV_per_atom": -0.239, "band_gap_eV": 0.37, "least_direct_gap_eV": 0.77, "magnetic_order": "none"}, "notes_on_the_results": {"notes": ["Relaxed RuIn₃: space group P4_2/mnm, 16 atoms in the primitive cell, 22.29 Å³ per atom, 8.30 g/cm³", "Neighbours: Ru has 8 In (2 at 2.65, 2 at 2.68 and 4 at 2.78 Å) and 1 Ru at 3.09 Å. In1 has 2 Ru at 2.65 Å (180° apart) and 8 In (4 at 3.16 and 4 at 3.27 Å). In2 has 3 Ru (1 at 2.68 and 2 at 2.78 Å) and 6 In at 3.07 to 3.44 Å.", "Formation energy: −0.239 eV per atom, from hcp Ru (space group P6_3/mmc) and fcc In (space group Fm-3m, not its usual form).", "Magnetism: no moments survive from a start with parallel spins.", "Band gap (r²SCAN+D4): 0.37 eV, indirect, from a point near k = (0.46, 0.42, 0.5) to a point near k = (0, 0, 0.4). The least direct gap is 0.77 eV, at a point near k = (0.4, 0.4, 0). Here k is in the reciprocal axes of the conventional cell."]}, "run_times": {"this_calculation": ["r²SCAN+D4 single point, 3 runs (16 atoms): from 13 s (108 k-points) to 18 s (128 k-points) on 4 vCPUs (AMD EPYC), summing to 46 s.", "r²SCAN+D4 relaxation (16 atoms, 48 k-points, 4 steps): 15 s on 4 vCPUs (AMD EPYC).", "r²SCAN+D4 single point with band energies, 2 runs (16 atoms, 108 k-points): 13 s (bands at 34 k-points) and 20 s (bands at 60 k-points) on 16 vCPUs.", "r²SCAN+D4 single point with band energies (16 atoms, 108 k-points, bands at 20 k-points): 14 s on 4 vCPUs (AMD EPYC).", "Together these used 14 vCPU-minutes."]}}